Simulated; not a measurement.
{"formula": "Ba8Pd3Ag", "space_group": "R-3m", "property": "orbital make-up of the electronic states", "method": {"name": "r²SCAN+rVV10, with Löwdin's projections of the states", "program": "our DFT code", "known_error": "In our tests on 61 crystals, our DFT code and VASP agreed within 0.05 eV on a centre and 1 point on a share nine times in ten, but another choice of orbitals often changes a share by 10 to 60% of itself, and typically moves a centre by 0.1 eV, or by 0.3 for an early metal's d and 0.7 for a metal's p."}, "notes": ["Our DFT code projects the states on free atoms' orbitals, made orthogonal by Löwdin's method, and our own script averages over energy, so counts and shares are approximate."], "caution": "Some of these results are doubtful; see the notes after them.", "structure": {"cell": {"a": 9.299, "c": 21.782}, "sites": [["Ba", "6c", 0, 0, 0.246], ["Ba", "18h", 0.1598, 0.8402, 0.0873], ["Pd", "9d", 0.5, 0, 0.5], ["Ag", "3b", 0, 0, 0.5]], "relaxed_in": "r²SCAN+rVV10", "starting_structure": "a calculated one from the Alexandria database"}, "values": {"filled_shells": null, "shares_at_the_fermi_level_percent": null}, "ground_state": {"method": "r²SCAN+rVV10", "program": "our DFT code", "energy_above_hull_meV_per_atom": 19, "magnetic_order": "ferromagnetic", "kind_of_order_is_decided_in_this_method": false}, "notes_on_the_results": {"notes": ["A run for this analysis departs from the ground state's: a moment differs by 0.77 μB. So one of the two isn't converged, or they are in different states. For that reason its figures, which follow, don't count as the crystal's values. Filled states per atom, of the shells that this analysis covers, with their centre, and in brackets their mean energies around the 10% and the 90% mark: Ba 5p, 6.0 electrons at −14.42 eV (−14.62 to −14.27); Pd 4d, 9.7 electrons at −3.05 eV (−3.22 to −2.90); Ag 4d, 9.9 electrons at −5.37 eV (−5.42 to −5.31). Energies are from the Fermi level, and states are counted down to −12 eV, or −17 for Ba 5p. A shell may have gaps between its marks, and a little weight in a distant band can pull either one far out.", "A run for this analysis departs from the ground state's: a moment differs by 0.77 μB. So one of the two isn't converged, or they are in different states. For that reason its figures, which follow, don't count as the crystal's values. States at the Fermi level, per eV and per atom of each element: Ba 5d 0.674, Pd 4d 0.030 and Ag 4d 0.014. So the states there are 72% Ba 5d, 1% Pd 4d and 27% in other orbitals. The d shell of Ba is wide enough to take in part of its neighbours' states, so its share can be too high. All the states, of both spins, per eV and atom: 0.627 at the Fermi level. Below it they average 0.475 over 0.3 eV and 0.486 over 1.5 eV, and above it 1.031 and 1.481. Within 1.5 eV of the Fermi level, and averaged over about 0.1 eV, that density is highest (2.30) at +1.25 eV. It is lowest (0.093) at the lower end of that range.", "The remaining notes are on the crystal's structure and ground state.", "The magnetic order is undecided, since no order with opposed spins was tried. DFT often gives a metal weak moments that the real one lacks, so this one's may not be real."]}, "run_times": {"this_property": ["Our DFT code, r²SCAN+rVV10 single point with density of states, 4 runs (12 atoms, 9×9×9 k-mesh for the density of states, spin-polarised): from 1.8 min (5×5×5 k-mesh) to 4.3 min (7×7×7 k-mesh) on 16 vCPUs (AMD EPYC), summing to 12 min.", "Of these, the runs added for the analysis of the shells (methods run: r²SCAN+rVV10) used 94 vCPU-minutes.", "Of these, the runs added for the analysis of the Fermi level (methods run: r²SCAN+rVV10) used 1.7 vCPU-hours.", "A calculation may also rest on runs that weren't added for it."]}}